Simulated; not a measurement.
{"formula": "CuMnTeO6", "space_group": "P4_2nm", "property": "surface energy and work function", "of": {"face": "(1 0 0)", "termination": "3 O, with CuMnTe at 0.89 Å beneath it as cut"}, "method": {"name": "r²SCAN on a slab", "program": "dft", "known_error": "In our r²SCAN tests on four faces of Fe and Ni, work functions were 0.25 to 1.0 eV too low, and Fe's mean surface energy matched measurement; other magnets' are untested."}, "notes": ["The surface stress is rough: in our test on one face of a metal, it went from 0.8 to 1.9 N/m with the mesh and the thickness.", "The moments are sizes, for each element's outermost atoms, however deep those lie. Each is within a sphere whose radius is about 0.4 of its atom's shortest bond, so a change in that bond at the face changes the value by that alone.", "The cut breaks 4.9 Cu–O (2.01 Å), 4.9 Mn–O (1.93 Å) and 4.9 Te–O (1.95 Å) bonds per nm², for the two new faces together.", "The slab's atoms weren't shaken in DFT, so any distortion that orders the orbitals at the face may have been missed. In our tests with a U on six faces whose ions have a choice of orbitals, shaking lowered two surface energies, by 12 and 23%.", "The slab is bare and stoichiometric. A learned potential (PET-OMat) chose its cut and starting positions, from which r²SCAN relaxed it. A reconstruction may have been missed, and no other thickness was tried.", "The values leave out spin–orbit coupling.", "The remaining notes are on the crystal's structure and ground state.", "r²SCAN binds monovalent Cu in oxides too weakly against divalent Cu and the metal, by about 0.1 eV for each Cu atom in our test against measurement. So it makes Cu₂O unstable against CuO and Cu, though the real one is stable.", "Without a U, r²SCAN can turn an insulating oxide or halide with moments into a metal.", "r²SCAN can give a metal moments that are too large, or that the real one lacks, and can choose the wrong order."], "caution": "Some of these results are doubtful; see the notes after them.", "values": {"surface_energy_J_per_m2": 1.1, "work_function_eV": 7.11, "tensile_surface_stress_averaged_over_directions_N_per_m": 1.6, "outer_atoms_move_out_from_slab_middle_A": {"O": {"least": 0.01, "greatest": 0.17}}, "moment_within_spheres_of_topmost_atoms_μB": {"Cu": 0.64, "Mn": 2.35}, "their_moment_within_spheres_in_the_crystal_μB": {"Cu": 0.79, "Mn": 2.73}}, "structure": {"cell": {"a": 4.558, "c": 8.947}, "sites": [["Cu", "2a", 0, 0, 0], ["Mn", "2a", 0, 0, 0.3324], ["Te", "2a", 0, 0, 0.6675], ["O", "4c", 0.1875, 0.1875, 0.4978], ["O", "4c", 0.2002, 0.2002, 0.8286], ["O", "4c", 0.1976, 0.1976, 0.172]], "relaxed_in": "r²SCAN", "starting_structure": "a calculated one from the Alexandria database", "slab": {"atoms": 54, "thickness_A": 13.7, "surface_cell": {"a": 4.56, "b": 8.95, "gamma": 90.0}}}, "ground_state": {"method": "r²SCAN", "program": "dft", "energy_above_hull_meV_per_atom": 4, "magnetic_order": "ferrimagnetic"}, "notes_on_the_results": {"notes": ["The slab was started in the crystal's magnetic order, and no other was tried, but the spins of some Cu atoms near a face turned over.", "In r²SCAN+U (U = 1.7 eV on Mn) the crystal is a metal. Here it's relaxed and cut without the U, which our slabs keep only for closed shells, or for magnets with a clear gap. The slab's d or f electrons may still have settled in other orbitals than the crystal's, which isn't checked directly."]}, "run_times": {"this_property": ["The learned potential PET-OMat, first guess at the structure, which DFT may not use (18 atoms): 10 s on 4 vCPUs (AMD EPYC).", "The learned potential PET-OMat, screening and relaxations of candidate slabs, 4 runs: from 73 s (at most 96 atoms, 1 face) to 4.6 min (at most 146 atoms, 2 faces) on 16 vCPUs (AMD EPYC), summing to 12 min.", "r²SCAN relaxation in a fixed cell, 3 runs (spin-polarised, cell with vacuum): from 1.9 min (36 atoms, 64 k-points, 5 steps) to 13 min (54 atoms, 40 k-points, 9 steps) on 16 vCPUs (Intel Xeon), summing to 24 min.", "r²SCAN single point, 6 runs (spin-polarised): from 53 s (18 atoms, 1,152 k-points) to 9.4 min (54 atoms, 84 k-points, cell with vacuum) on 16 vCPUs (Intel Xeon), summing to 22 min.", "Together these used 16 vCPU-hours.", "These runs were for 3 cuts of its faces together."]}}